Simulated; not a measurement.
{"formula": "La5IrAu2N", "space_group": "Cmc2_1", "property": "Bader charges", "method": {"name": "r²SCAN, with Bader's analysis of the density", "program": "our DFT code", "known_error": "In our tests on over 100 crystals, our DFT code's and VASP's mean charges of an element differed by 0.01 e in the median, and by about 0.3 e at most, in perchlorates, where our DFT code's match a calculation with all the electrons."}, "notes": ["Sites are numbered by element in the order of the structure's list, and are given only where an element's atoms differ by 0.05 e or more.", "A Bader charge is not an oxidation state: in a salt it's usually smaller, and in an alloy it also counts how the atoms share the space.", "Our own script averages the atoms' charges, and gives any maximum of the density on a bond between two like atoms of a non-metal or metalloid to those atoms.", "Electrons between the atoms, as in an electride, count as an atom's unless the density has a maximum there.", "The values leave out spin–orbit coupling."], "structure": {"cell": {"a": 4.177, "b": 18.097, "c": 13.352}, "sites": [["La", "4a", 0, 0.0032, 0], ["La", "4a", 0, 0.1435, 0.2283], ["La", "4a", 0, 0.1827, 0.6113], ["La", "4a", 0, 0.219, 0.9026], ["La", "4a", 0, 0.4586, 0.2375], ["Ir", "4a", 0, 0.2953, 0.257], ["Au", "4a", 0, 0.3679, 0.5477], ["Au", "4a", 0, 0.3932, 0.9054], ["N", "4a", 0, 0.0482, 0.6533]], "relaxed_in": "r²SCAN", "starting_structure": "a calculated one from the Alexandria database"}, "values": {"mean_charges_e": {"La": 1.43, "Ir": -1.91, "Au": -1.76, "N": -1.73}, "charges_of_unlike_sites_e": {"La1": 1.48, "La2": 1.39, "La3": 1.44, "La4": 1.31, "La5": 1.55}, "mean_basin_volumes_Å3": {"La": 25.0, "Ir": 32.8, "Au": 38.6, "N": 17.0}}, "ground_state": {"method": "r²SCAN", "program": "our DFT code", "energy_above_hull_meV_per_atom": 21, "magnetic_order": "none"}, "run_times": {"this_property": ["Our DFT code, r²SCAN single point with Bader charges (18 atoms, 180 k-points): 46 s on 16 vCPUs (AMD EPYC)."]}}